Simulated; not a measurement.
{"formula": "ScZrSi", "space_group": "P-62m", "property": "relaxed structure and formation energy", "method": {"name": "r²SCAN", "program": "dft", "known_error": "On alloys and other crystals with few anions or none in our tests, it missed measured formation enthalpies by 0.05 eV per atom and volumes by 1.5% on average. Its competing phases and elements may have used any of our builds. Put on one zero, their energies agreed within 0.13 meV per atom in nine of ten, but about one magnetic run in fifty ended in another state."}, "notes": ["A learned potential took the relaxation's first steps, and DFT finished it. No distortion of lower symmetry was looked for, except any that an order of spins or orbitals brings, so the crystal may be unstable against one.", "The hull is built from a list of measured and predicted phases of these elements, in the same method. Most of those were relaxed by a learned potential and then loosely by DFT, which in a few left the potential's cell as it was.", "In our tests the cohesive energies of 22 transition metals missed by 0.4 eV per atom on average, and a compound carries its elements' errors in proportion.", "The states at the Fermi level are averaged over about 0.1 eV.", "A label such as Si1 counts that element's sites, in the structure's order.", "The formation energy is relative to hcp Sc (ferromagnetic in r²SCAN, unlike the real metal; the moments lower that metal by about 40 meV per Sc atom), ω-Zr (lower in r²SCAN than its usual form) and diamond Si.", "Our list of phases has no other structure of this formula, so none was compared."], "caution": "Some of these results are doubtful; see the notes after them.", "structure": {"cell": {"a": 7.342, "c": 3.796}, "sites": [["Sc", "3f", 0.2594, 0, 0], ["Zr", "3g", 0.5945, 0, 0.5], ["Si", "1b", 0, 0, 0.5], ["Si", "2c", "1/3", "2/3", 0]], "relaxed_in": "r²SCAN", "before_relaxation": {"source": "a calculated one from the Alexandria database", "space_group": "P-62m", "cell": {"a": 7.372, "c": 3.754}, "sites": [["Sc", "3f", 0.261, 0, 0], ["Zr", "3g", 0.5963, 0, 0.5], ["Si", "1b", 0, 0, 0.5], ["Si", "2c", "1/3", "2/3", 0]]}}, "values": {"formation_energy_eV_per_atom": -0.712, "energy_above_hull_meV_per_atom": 62, "cohesive_energy_eV_per_atom": 5.51, "band_gap_eV": 0.0, "states_at_fermi_level_per_eV_per_atom": 0.76, "unenhanced_sommerfeld_coefficient_mJ_per_K2_per_mol_of_atoms": 1.8, "density_g_per_cm3": 4.62, "volume_Å3_per_atom": 19.69, "magnetic_order": "antiferromagnetic", "kind_of_order_is_decided_in_this_method": true, "net_moment_μB_per_formula_unit": 0.0, "dimensions_of_bonding": 3, "is_polar": false, "nearest_neighbours_Å": {"Sc–Si": 2.69, "Zr–Si": 2.93}, "neighbours": {"Sc": "4 Si (2 at 2.69 and 2 at 2.76 Å), 6 Zr (2 at 3.11 and 4 at 3.23 Å) and 2 Sc at 3.30 Å", "Zr": "5 Si (4 at 2.93 and 1 at 2.98 Å), 6 Sc (2 at 3.11 and 4 at 3.23 Å) and 6 Zr (2 at 3.80 and 4 at 3.86 Å)", "Si1": "6 Sc at 2.69 Å and 3 Zr at 2.98 Å", "Si2": "3 Sc at 2.76 Å and 6 Zr at 2.93 Å"}, "shortest_distances_of_other_pairs_Å": {"Si–Si": 3.8}, "lowest_mixture_of_other_formulas": [{"formula": "Zr2Si", "space_group": "I4/mcm", "share_of_atoms": 0.5, "formation_energy_eV_per_atom": -0.827, "structure_is_from": "the Materials Project"}, {"formula": "Sc5Si3", "space_group": "P6_3/mcm", "share_of_atoms": 0.444, "formation_energy_eV_per_atom": -0.81, "structure_is_from": "the Materials Project"}, {"formula": "Sc", "share_of_atoms": 0.056}], "energy_above_that_mixture_meV_per_atom": 62}, "notes_on_the_results": {"notes": ["DFT often gives a metal weak moments that the real one lacks, so this one's may not be real."]}, "run_times": {"relaxation_and_ground_state": ["The learned potential PET-MAD, first guess at the structure, which DFT may not use (9 atoms): 10 s on 4 vCPUs (Intel Xeon).", "r²SCAN single point, 9 runs (9 atoms): from 8 s (297 k-points, light settings) to 40 s (297 k-points, spin-polarised, light settings) on 4 vCPUs (AMD EPYC), summing to 3.4 min.", "r²SCAN single point, 6 runs (18 atoms, spin-polarised): from 22 s (162 k-points, light settings) to 61 s (198 k-points, light settings) on 16 vCPUs (AMD EPYC), summing to 3.6 min.", "r²SCAN relaxation, 4 runs (spin-polarised): from 14 s (9 atoms, 250 k-points, 5 steps) to 46 s (18 atoms, 5×5×5 k-mesh, 5 steps) on 16 vCPUs (AMD EPYC), summing to 1.7 min.", "r²SCAN single point with band energies (18 atoms, 7×7×7 k-mesh, bands at 133 k-points, spin-polarised): 97 s on 16 vCPUs (AMD EPYC).", "Together these used 2.1 vCPU-hours."]}}